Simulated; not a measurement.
{"step": "CH3CH* → CH2CH* + H*", "face": "tetragonal WSi₂(112)", "about": "Part of a network of reactions for the thermal atomic layer deposition of WSi2 on itself. The slab was cut from the crystal at rev-vdW-DF2's lattice (a = 3.226, c = 7.858 Å), and is 8.4 Å thick, with its lowest 57% of atoms held and Si outermost. In rev-vdW-DF2 it had the lowest surface energy of 19 endings of 9 low-index faces that aren't polar, each in its smallest cell, at chemical potentials midway between those of the film's equilibria with its two neighbouring solids. In rev-vdW-DF2's tests of this slab with Cl, CO and an adatom, a finer k-mesh than the energies' moved an energy of adsorption by up to 0.005 eV (0.3%), a wider cell (where the site was the same) by 0.04 eV (2.4%), and more held layers by 0.09 eV (5.5%), where the percentages are of those energies' mean size. Its outer atoms shift off their symmetric places, in patterns that lie within 0.02 eV a cell of one another. The film is taken to be this form of the crystal, though it may grow in another, or be amorphous.", "method": "Plane-wave PAW DFT in our DFT code. rev-vdW-DF2 made the structures and vibrations, from starts that learned potentials proposed, and r²SCAN+rVV10, optB88-vdW and RPBE are single points on those structures. optB88-vdW is close kin to rev-vdW-DF2, so their agreement shows little, and RPBE has no dispersion, so it binds large fragments too weakly. A star marks what is adsorbed. Each fragment is alone in its cell on a clean face, where a film that grows is crowded and rough. Energies are electronic, with no zero-point energy unless they say so. The slab is W24Si60, with its lowest 48 atoms held, in a cell of 1.24 nm² by 25 Å, with a dipole correction. Its k-mesh is 2×2 shifted for structures and 3×3 for energies, which are extrapolated from a Gaussian smearing of 0.2 eV. Each energy had a search for lower electronic states. rev-vdW-DF2's also tested for a magnet, and the other methods have spin only where it found one. Wavenumbers are with the slab held still, so by the reduced mass the stretch of a bond to one of its atoms is too low, by up to about half where that atom is much the lighter. Reactants and products are each at their lowest found, and apart, from runs that aren't among those timed here. Atoms count as bonded within 1.22 times the sum of their covalent radii plus 0.1 Å, and hollows of different stacking aren't told apart.", "search": "The learned potential PET-MAD began 18 scans and 40 guesses with the bonds half made, and refined the lowest, which it also tried at 24 other places. Another learned potential climbed from 32 copies of the lowest tops. DFT tried 1 of the lowest paths, and a lower one may exist. Moves between sites and conformers are taken to be faster than the step. One calculator jumped between all these structures, which is the likely cause of any warning on its trajectory's energy.", "known_errors": ["Against 15 barriers of small molecules on Ru, Rh, Ir and NiAl, derived from measurements (three are those of functionals that match molecular beams, one of them RPBE), the mean absolute error was 0.41 eV (46% of the mean size) in rev-vdW-DF2, 0.50 (55%) in r²SCAN+rVV10, 0.35 (39%) in optB88-vdW and 0.16 (18%) in RPBE. On average rev-vdW-DF2 put the 7 from the gas 0.56 eV (77%) too low, the 5 splittings on the surface 0.29 eV (31%) too low and the 3 recombinations 0.28 eV (22%) too high. In rev-vdW-DF2, 29 differences between them of over 0.2 eV (0.87 on average) were 58% off, and 86% had the right sign. So rev-vdW-DF2 missed our pass mark (0.2 eV and 25%, with differences under 50% off and 85% right in sign). RPBE met it. Trends between faces are barely tested. No measured case had a halogen, a precursor or a large ligand, or was on Mo or a silicide.", "A random 162 steps were searched again on PET-MAD alone, about three times as hard and from another seed. In rev-vdW-DF2 its top was over 0.1 eV lower (about 14% of a typical barrier) in 24, and that much higher in 11. Only 10 of the lower ones were converged saddles that lead to the products, and those were at most 0.5 eV lower.", "As a test of the program alone, VASP made r²SCAN+rVV10 single points on the same structures for 1099 steps of smaller fragments without spin. Its barriers differed from our DFT code's by a mean 0.004 eV (0.6% of their mean size), and by at most 0.03."], "outcome": "The top is a saddle that was converged on DFT's forces, with a negative curvature along its mode. DFT relaxations from its two sides gave the structures before and after it. Those could stop at 0.05 eV/Å, so either may be a shelf and no true minimum.", "top_above_the_reactants_eV": {"rev-vdW-DF2": 1.13, "r²SCAN+rVV10": 1.15, "optB88-vdW": 1.14, "RPBE": 1.19, "range": "0.06 eV, 5% of their mean size (0.02 eV without RPBE)"}, "reaction_energy_eV": {"rev-vdW-DF2": -0.04, "r²SCAN+rVV10": -0.08, "optB88-vdW": -0.05, "RPBE": 0.01, "range": "0.09 eV, of values near zero (0.04 eV without RPBE)", "signs": "too near zero to tell"}, "rates": {"about": "By transition-state theory, at kT/h over the highest in free energy of the top and the two sides, with no tunnelling, diffusion or count of equivalent paths. Where two fragments meet, a constant is per site, and is to be multiplied by both coverages. The adsorbate's atoms vibrate harmonically on a rigid slab, with imaginary modes and those under 50 cm⁻¹ raised to that, which understates the entropy of what is loosely bound.", "°C": [200, 300, 400], "forward": {"rev-vdW-DF2_zero_point_change_to_the_top_eV": -0.16, "rev-vdW-DF2_prefactor_over_the_top_at_300_°C_per_s": "5.2e+12", "log10_rate_constant_per_s": {"rev-vdW-DF2": [2.3, 4.2, 5.5], "r²SCAN+rVV10": [2.1, 4.0, 5.3], "optB88-vdW": [2.2, 4.1, 5.4], "RPBE": [1.7, 3.6, 5.0], "range": [0.6, 0.6, 0.5], "range_without_RPBE": [0.2, 0.2, 0.2]}}, "backward": {"rev-vdW-DF2_zero_point_change_to_the_top_eV": -0.05, "rev-vdW-DF2_prefactor_over_the_top_at_300_°C_per_s": "1.9e+13", "log10_rate_constant_per_s": {"rev-vdW-DF2": [1.3, 3.5, 5.0], "r²SCAN+rVV10": [0.7, 2.9, 4.5], "optB88-vdW": [1.1, 3.2, 4.8], "RPBE": [1.1, 3.3, 4.8], "range": [0.6, 0.6, 0.5], "range_without_RPBE": [0.6, 0.6, 0.5]}}}, "in_rev-vdW-DF2": {"apart": {"CH3CH*": "C to 2 Si", "CH2CH*": "C to 2 Si; C to 1 Si", "H*": "H to 1 Si"}, "along_the_path": {"before": {"eV_against_the_top_on_the_structures_mesh": -1.02, "parting_C3–H6_Å": 1.1, "bonded": "C to 1 Si and 1 W"}, "top": {"eV_against_the_top_on_the_structures_mesh": 0.0, "parting_C3–H6_Å": 1.67, "bonded": "C to 1 Si and 1 W; H to 1 Si"}, "after": {"eV_against_the_top_on_the_structures_mesh": -0.75, "parting_C3–H6_Å": 2.91, "bonded": "C to 1 Si and 1 W; C to 1 W; H to 1 Si"}}, "at_the_top": {"bonds_to_the_slab_Å": {"C1–Si(s)": [1.88], "C1–W(s)": [2.5], "H6–Si(s)": [1.64]}, "own_bonds_Å": {"C1–H2": 1.1, "C1–C3": 1.41, "C3–H4": 1.09, "C3–H5": 1.09}, "bader_charge_e": -1.16, "bader_charges_e": {"C1": -0.86, "H2": 0.03, "C3": -0.02, "H4": 0.05, "H5": 0.04, "H6": -0.4}, "work_function_eV": {"clean": 4.63, "with_it": 4.29}, "d_band_centre_of_the_bonded_atoms_when_clean_eV": -0.31, "largest_move_of_a_slab_atom_Å": 0.26, "wavenumbers_cm-1": "959i 144 232 277 335 495 547 812 901 979 1011 1183 1252 1415 1479 2991 2995 3081", "structure_Å": "C1 0.00 0.00 1.12; H2 -0.89 0.59 1.37; C3 1.09 0.15 2.01; H4 0.91 0.62 2.98; H5 1.94 -0.54 1.96; H6 2.05 1.44 1.57; W(s) 0.76 0.49 -1.21; Si(s) -0.48 -1.41 -0.02; Si(s) 2.60 1.95 0.12"}}, "doubts": ["Some of these results are doubtful; see the notes after them."], "notes_on_the_results": {"doubts": ["CH3CH* moves distant atoms of the slab by up to 0.41 Å, so its energy may include a change of the face itself."]}, "run_times": ["a search for a fragment's poses with the learned potential PET-MAD (90 atoms): 151 s on 16 vCPUs (Intel Xeon).", "a search for a step's saddles with the learned potential PET-MAD (90 atoms): 808 s on 16 vCPUs (Intel Xeon).", "rev-vdW-DF2 search for a saddle and its ends in our DFT code, with the learned potential PET-MAD choosing the steps (90 atoms): 334 s on 16 vCPUs (AMD EPYC).", "rev-vdW-DF2 relaxation of a slab in our DFT code (84 atoms): 26 s on 16 vCPUs (AMD EPYC).", "rev-vdW-DF2 single point on a slab in our DFT code, with a search for lower electronic states, 3 runs (84 to 90 atoms): 16 to 343 s each on 16 vCPUs (AMD EPYC, Intel Xeon).", "r²SCAN+rVV10 single point on a slab in our DFT code, with a search for lower electronic states, 2 runs (84 to 90 atoms): 82 to 119 s each on 16 vCPUs (AMD EPYC).", "optB88-vdW single point on a slab in our DFT code, with a search for lower electronic states, 2 runs (84 to 90 atoms): 29 to 68 s each on 16 vCPUs (AMD EPYC).", "RPBE single point on a slab in our DFT code, with a search for lower electronic states, 2 runs (84 to 90 atoms): 19 to 116 s each on 16 vCPUs (AMD EPYC, Intel Xeon).", "searches for saddles and their ends with a learned potential, and not DFT (90 atoms): 23 s on one shared H100.", "rev-vdW-DF2 force constants of an adsorbate by finite differences in our DFT code (90 atoms): 612 s on 16 vCPUs (Intel Xeon)."]}